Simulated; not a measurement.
{"formula": "LiLaIn2Br6", "space_group": "P2_1/c", "property": "relaxed structure and formation energy", "method": {"name": "r²SCAN+rVV10", "program": "dft"}, "notes": ["A learned potential took the relaxation's first steps, and DFT finished it. No distortion of lower symmetry was looked for, except any that an order of spins or orbitals brings, so the crystal may be unstable against one.", "The hull is built from a list of measured and predicted phases of these elements, in the same method. Most of those were relaxed by a learned potential and then loosely by DFT, which in a few left the potential's cell as it was.", "A label such as Br1 counts that element's sites, in the structure's order.", "Our list of phases has no other structure of this formula, so none was compared.", "The gap of a halide in r²SCAN+rVV10 is typically 25 to 35% too narrow, by our tests."], "values": {"formation_energy_eV_per_atom": -1.51, "energy_above_hull_meV_per_atom": 55, "cohesive_energy_eV_per_atom": 3.51, "band_gap_eV": 3.14, "gap_is_direct": false, "least_direct_gap_eV": 3.18, "density_g_per_cm3": 4.47, "volume_Å3_per_atom": 31.74, "magnetic_order": "none", "dimensions_of_bonding": 3, "is_polar": false, "nearest_neighbours_Å": {"Li–Br": 2.72, "La–Br": 2.93, "In–Br": 3.21}, "neighbours": {"Li": "6 Br (2 at 2.72, 2 at 2.76 and 2 at 2.77 Å) [LiBr₆ octahedron]", "La": "6 Br at 2.93 Å [LaBr₆ octahedron]", "In": "8 Br at 3.21 to 3.75 Å [1 more Br at 4.37 Å]", "Br1": "1 Li at 2.77 Å, 1 La at 2.93 Å and 3 In (1 at 3.28, 1 at 3.59 and 1 at 3.60 Å)", "Br2": "1 Li at 2.76 Å, 1 La at 2.93 Å and 3 In (1 at 3.29, 1 at 3.51 and 1 at 3.75 Å)", "Br3": "1 Li at 2.72 Å, 1 La at 2.93 Å and 2 In at 3.21 and 3.31 Å"}, "lowest_mixture_of_other_formulas": [{"formula": "LaIn2Br5", "space_group": "Pnma", "share_of_atoms": 0.8, "formation_energy_eV_per_atom": -1.522, "structure_is_from": "Alexandria"}, {"formula": "LiBr", "space_group": "Fm-3m", "share_of_atoms": 0.2, "formation_energy_eV_per_atom": -1.736, "structure_is_from": "the Materials Project"}], "energy_above_that_mixture_meV_per_atom": 55}, "structure": {"cell": {"a": 7.39, "b": 7.94, "c": 13.055, "beta": 124.04}, "sites": [["Li", "2a", 0, 0, 0], ["La", "2d", 0.5, 0, 0.5], ["In", "4e", 0.2188, 0.0842, 0.7457], ["Br", "4e", 0.1242, 0.1965, 0.4528], ["Br", "4e", 0.2604, 0.6835, 0.4504], ["Br", "4e", 0.3465, 0.018, 0.2391]], "relaxed_in": "r²SCAN+rVV10", "before_relaxation": {"source": "a calculated one from the Alexandria database", "space_group": "P2_1/c", "cell": {"a": 7.657, "b": 8.032, "c": 13.275, "beta": 124.28}, "sites": [["Li", "2a", 0, 0, 0], ["La", "2d", 0.5, 0, 0.5], ["In", "4e", 0.2156, 0.0809, 0.74], ["Br", "4e", 0.1383, 0.2013, 0.4518], ["Br", "4e", 0.2464, 0.6957, 0.4468], ["Br", "4e", 0.3458, 0.0224, 0.2409]]}}, "notes_on_the_results": {"notes": ["Through its 6 Br, Li shares faces with 2 In, edges with 4 In, and corners with 6 La and 2 In. Through its 6 Br, La shares faces with 2 In, edges with 4 In, and corners with 6 Li and 2 In. Through its 8 Br, In shares faces with 1 Li and 1 La, edges with 2 Li, 2 La and 4 In, and corners with 1 Li, 1 La and 6 In.", "The formation energy is relative to bcc Li, double hcp La, fcc In and solid Br₂.", "No moments survive from a start with parallel spins.", "The band gap is indirect, from a point near k = (0.13, 0.33, −0.13) to a point near k = (0.33, 0, 0). The least direct gap lies at a point near k = (0.17, 0.3, −0.15). Here k is in the reciprocal axes of the conventional cell."], "on_the_method": {"known_error": "On compounds with a large volume per atom in our tests, it missed measured formation enthalpies by 0.06 eV per atom and volumes by 1.7% on average. Its competing phases and elements may have used any of our builds. Put on one zero, their energies agreed within 0.13 meV per atom in nine of ten, but about one magnetic run in fifty ended in another state."}}, "run_times": {"relaxation_and_ground_state": ["The learned potential PET-MAD, first guess at the structure, which DFT may not use (20 atoms): 10 s on 4 vCPUs (Intel Xeon).", "r²SCAN+rVV10 single point (20 atoms, 18 k-points, spin-polarised): 7 s on 16 vCPUs (Intel Xeon).", "r²SCAN+rVV10 relaxation, 2 runs (20 atoms): 17 s (18 k-points, 7 steps) and 17 s (72 k-points, 2 steps) on 16 vCPUs (Intel Xeon).", "r²SCAN+rVV10 single point with band energies, 3 runs (20 atoms, 18 k-points): from 8 s (bands at 19 k-points) to 21 s (bands at 69 k-points) on 16 vCPUs (Intel Xeon), summing to 44 s.", "Together these used 23 vCPU-minutes."]}}